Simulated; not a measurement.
{"molecule": "Pd(acac)2", "what": "The cross section and rate for the ionisation of bis(acetylacetonato)palladium by electrons, with its polarisability, in the gas", "formula": "C10H14O4Pd", "ligands": {"acac": "acetylacetonato"}, "about": "Each species is calculated as one molecule in vacuum, in its lowest form found. Molecules are chosen to fill series, and some have never been made.", "series": ["The ions of M(acac)2, in the gas", "The ions of Pd(acac)X, in the gas", "The ions of PdX2, in the gas", "The ions of PdH₂₋ₙ(acac)ₙ, in the gas", "The ions of PdF₂₋ₙ(acac)ₙ, in the gas", "The ions of Pd(OH)₂₋ₙ(acac)ₙ, in the gas"], "method": {"structure": "The lowest form found of the neutral, a singlet, from starts that the learned potential OrbMol-v2 proposed. It was relaxed in ωB97X-D3(BJ), in PySCF.", "cross_section": "The binary-encounter-Bethe (BEB) model of Kim and Rudd (Phys. Rev. A 50, 3954), a formula with no fitted constant, on the binding and kinetic energies of Hartree–Fock orbitals from PySCF 2.15.1. Those are in def2-TZVP. The level with the largest share (77%) of the orbital that ωB97X-D3(BJ)'s ion lacks is moved to ωB97M-V's vertical ionisation energy, as is any that lies above that, and the others keep Hartree–Fock's energies, which are often too deep. The rates depend strongly on those levels, so they're rougher than the peak. It's the total over all the ions that a collision gives, but leaves out excitation followed by autoionisation. Orbitals of like energies are listed together. Atoms beyond Ne have that basis uncontracted, and SBKJC core potentials, after Huo and Kim (Chem. Phys. Lett. 319, 576). Ionisation from those cores is left out.", "on_G₀W₀'s_levels": "The same sum, on ωB97X-D3(BJ)'s orbitals in that basis, with their binding energies from PySCF's G₀W₀ (density-fitted, by analytic continuation), and with no level moved. Each estimates a band of the photoelectron spectrum, without spin–orbit coupling, though beyond about 20 eV a real band often breaks up into satellites. Levels that DFT puts deeper than 40 eV only keep DFT's energies, and are marked so. A level's make-up is Löwdin's, in the free atoms' orbitals.", "dipole_and_polarisability": "ωB97M-V without its VV10 term, in PySCF, with all electrons in x2c-TZVPPall and diffuse functions. The polarisability is the electronic part alone, from the dipole in small static fields."}, "checks_against_measurements": ["On 1 measured peak cross section of a transition metal's compound, BEB on Hartree–Fock's levels is off by 0.30 Å² (2.0%), but that is too few to judge. BEB on G₀W₀'s levels is off by 9.7%.", "The rates, and the cross sections away from the peak, aren't checked.", "On 23 measured first photoelectron bands of transition metals' compounds (mostly closed shells), G₀W₀ is off by a mean of 0.25 eV (2.6%) and at most 0.7 eV, which passes the limit of 5% that was set beforehand. Their deeper levels aren't checked.", "On 16 measured polarisabilities (of hydrides, halides, three metallocenes and OsO4), ωB97M-V is off by a mean of 0.31 Å³ (3.6%), which passes the limit of 6% that was set beforehand, as do its trends. It had no case like this one, so this counts as unchecked."], "vertical_ionisation_energy_eV": {"ωB97M-V": 8.12, "PBE0-D3(BJ)": 7.65, "r²SCAN-D4": 7.33, "B2GP-PLYP-D3(BJ)": 8.19}, "Hartree–Fock_orbitals_[binding_eV,kinetic_eV,electrons]": [[8.9, 43.6, 2, "moved to the ionisation energy"], [9.2, 36.5, 2], [11.1, 73.5, 2], [11.4, 59.8, 2], [11.9, 78.4, 2], [12.4, 58.9, 4], [12.4, 70.3, 2], [12.7, 81.0, 2], [13.7, 49.0, 2], [14.3, 38.9, 2], [14.6, 61.7, 2], [14.8, 33.0, 4], [14.8, 47.4, 6], [15.3, 29.1, 2], [15.3, 33.3, 2], [15.8, 43.5, 2], [16.1, 30.8, 2], [16.1, 50.7, 2], [16.3, 38.5, 2], [16.4, 45.1, 2], [16.7, 32.3, 2], [16.8, 36.8, 2], [17.9, 36.6, 2], [18.4, 41.2, 2], [18.5, 49.8, 2], [18.9, 50.3, 2], [19.4, 54.8, 2], [20.8, 53.0, 2], [21.9, 47.4, 4], [25.9, 37.6, 4], [27.5, 40.1, 4], [28.8, 44.7, 4], [37.4, 70.4, 8], [70.1, 70.8, 6], [109.6, 44.9, 2], [306.5, 435.9, 20], [559.1, 794.4, 8]], "BEB_cross_section_Å²": {"10 eV": 0.454, "12 eV": 1.2, "15 eV": 3.2, "20 eV": 9.19, "30 eV": 19.3, "50 eV": 28.7, "70 eV": 31.5, "100 eV": 31.7, "200 eV": 26.3, "500 eV": 16.1, "1000 eV": 9.89}, "its_peak": {"eV": 85, "Å²": 31.9}, "BEB_rate_coefficient_for_Maxwellian_electrons_m³_per_s": {"kT = 2 eV": {"value": 7.2e-16, "with_the_methods'_highest_and_lowest_ionisation_energies": [7.1e-16, 9.7e-16]}, "kT = 3 eV": {"value": 5.3e-15, "with_the_methods'_highest_and_lowest_ionisation_energies": [5.3e-15, 6.2e-15]}, "kT = 5 eV": {"value": 3.5e-14, "with_the_methods'_highest_and_lowest_ionisation_energies": [3.5e-14, 3.7e-14]}, "kT = 10 eV": {"value": 1.9e-13, "with_the_methods'_highest_and_lowest_ionisation_energies": [1.9e-13, 2e-13]}}, "on_G₀W₀'s_levels": {"G₀W₀_levels_[binding_eV,kinetic_eV,electrons,make-up]": [[8.1, 57.1, 2, "45% C 2p, 38% O 2p"], [8.8, 40.9, 2, "63% C 2p, 33% O 2p"], [8.8, 74.5, 2, "65% Pd 4d, 24% O 2p"], [9.2, 81.0, 2, "75% Pd 4d"], [9.7, 86.2, 2, "72% Pd 4d"], [9.8, 62.9, 2, "67% O 2p, 29% C 2p"], [9.9, 69.0, 2, "69% Pd 4d, 27% C 2p"], [10.6, 61.7, 2, "75% O 2p"], [11.0, 61.7, 2, "40% O 2p, 39% C 2p"], [12.1, 61.5, 2, "39% Pd 4d, 30% O 2p"], [12.3, 49.9, 2, "57% O 2p, 29% C 2p"], [12.9, 48.8, 2, "38% O 2p, 26% C 2p"], [13.1, 40.3, 4, "40% C 2p, 30% O 2p"], [13.5, 50.3, 2, "43% C 2p, 33% O 2p"], [13.7, 35.6, 4, "54% C 2p, 32% H 1s"], [14.2, 31.0, 4, "56% C 2p, 34% H 1s"], [14.3, 40.3, 2, "49% C 2p, 25% H 1s"], [14.3, 48.4, 2, "51% C 2p, 34% O 2p"], [14.6, 44.5, 2, "52% C 2p, 34% O 2p"], [15.0, 32.5, 6, "56% C 2p, 21% O 2p"], [15.2, 33.5, 2, "57% C 2p, 24% O 2p"], [16.1, 36.7, 4, "54% C 2p"], [16.4, 50.5, 2, "46% O 2p, 37% C 2p"], [16.7, 51.8, 2, "38% C 2p, 38% O 2p"], [17.1, 55.4, 2, "36% O 2p, 22% C 2p"], [18.1, 53.3, 2, "50% O 2p"], [19.2, 48.0, 4, "37% C 2p, 27% C 2s"], [22.5, 38.6, 4, "44% C 2s, 30% C 2p"], [23.9, 41.2, 4, "48% C 2s, 22% C 2p"], [24.6, 45.6, 4, "54% C 2s, 22% C 2p"], [31.4, 71.1, 8, "58% O 2s"], [61.0, 71.0, 6, "99% Pd 4p", "DFT's"], [96.3, 45.5, 2, "99% Pd 4s", "DFT's"], [280.4, 435.4, 20, "99% C 1s", "DFT's"], [523.1, 793.8, 8, "100% O 1s", "DFT's"]], "BEB_cross_section_Å²": {"10 eV": 0.704, "12 eV": 2.35, "15 eV": 5.83, "20 eV": 13.9, "30 eV": 25.7, "50 eV": 36.0, "70 eV": 38.6, "100 eV": 38.2, "200 eV": 31.3, "500 eV": 18.8, "1000 eV": 11.5}, "its_peak": {"eV": 80, "Å²": 38.8}, "BEB_rate_coefficient_for_Maxwellian_electrons_m³_per_s": {"kT = 2 eV": 1.2e-15, "kT = 3 eV": 8.7e-15, "kT = 5 eV": 5.2e-14, "kT = 10 eV": 2.6e-13}, "agreement": "Its first level, at 8.09 eV, is within 1% of ωB97M-V's vertical ionisation energy without its spin–orbit shift. Its peak is 22% above that on Hartree–Fock's levels, and its rate at kT = 3 eV is 65% above theirs."}, "in_ωB97M-V": {"dipole_moment_D": 0.0, "mean_polarisability_Å³": 26.9}, "atoms_in_ωB97X-D3(BJ)_Å": "Pd 0.000 0.000 0.000; C 3.084 0.950 2.774; C 2.415 0.394 1.540; O 1.162 0.604 1.489; C 3.187 -0.285 0.581; C 2.695 -0.851 -0.608; C 3.648 -1.552 -1.548; O 1.487 -0.844 -1.004; H 4.164 0.752 2.792; H 2.909 2.036 2.817; H 2.614 0.508 3.666; H 4.255 -0.380 0.776; H 4.682 -1.547 -1.177; H 3.608 -1.058 -2.531; H 3.312 -2.590 -1.689; C -3.650 1.546 1.551; C -2.696 0.848 0.610; O -1.488 0.839 1.007; C -3.187 0.284 -0.581; C -2.414 -0.391 -1.542; C -3.083 -0.945 -2.778; O -1.161 -0.598 -1.492; H -3.607 1.052 2.533; H -3.315 2.585 1.693; H -4.683 1.540 1.181; H -4.255 0.379 -0.775; H -4.163 -0.750 -2.793; H -2.904 -2.030 -2.825; H -2.616 -0.497 -3.668", "run_times": ["ωB97X-D3(BJ) relaxations of a neutral species, with its vibrations, and its single points in four functionals and with spin–orbit coupling, and its ions at that structure, its Hartree–Fock orbitals and its dipole in small fields, in PySCF (29 atoms): 3,165 s on 16 vCPUs (AMD EPYC).", "ωB97X-D3(BJ) single points of a neutral and its cation, with the neutral's Hartree–Fock orbitals and G0W0 levels, in PySCF (29 atoms): 526 s on 32 vCPUs (Intel Xeon)."]}